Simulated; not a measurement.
{"material": "amorphous In₀.₈Ti₀.₂O₁.₆ on GaN", "family": "amorphous insulators on GaN and silicon carbide", "design": {"channel": "GaN", "host": "In", "guest": "Ti", "share": 0.2, "nitrogen": 0}, "what": "one periodic stack of amorphous In₀.₈Ti₀.₂O₁.₆ and GaN(0001), with two interfaces", "formula": "Ga120In36Ti9H18N120O81", "method": "Quenched from the melt with the learned potential PET-MAD, and partly relaxed in r²SCAN with the channel's inner planes held. The barriers use this stack's line-up, HSE06 edges for the channel, and dielectric-dependent PBE0 edges for the vibrating glass. The channel is two mirrored halves, whose backs are capped with hydrogen and face each other across a gap.", "check_against_measurements": {"summary": "Barriers for holes were compared with 18 photoemission values from three groups, mostly of simple oxides on GaN. A change of insulator within one group's values was 0.63 eV off, against 1.03 eV for predicting no change, but among the metal oxides alone it was hardly better than predicting no change. Barriers for electrons failed the same check (1.6 eV off, no better than no change), and oxynitrides, the interface's own dipole and the other properties are unchecked.", "properties": {"barrier for holes": {"bar": "missed, with an error in a change of 0.63 eV, where 0.5 was allowed and predicting no change gives 1.03", "least_change_taken_as_resolved": "0.65 eV"}}, "failed": {"barrier for electrons": "an error in a change of 1.63 eV, against a bar of 0.50 and 1.60 for predicting no change"}}, "known_limit": "Against 12 measured cases on GaN and SiC, ten of this method's conduction edges were within about 0.8 eV, as often high as low. MgO's was about 3 eV too low, and that of an oxide of Al and Ti 1.5 eV too high. So a change in the barrier for electrons between insulators was no better than predicting none.", "caveats": ["By our own rule, a cell is partly crystallised if its cations' strongest Bragg peak is over half a perfect crystal's. Glassy ones have 0.15 to 0.4 of it, and some lie between.", "The hybrid's gaps of these glasses can miss those of real films by about 2 eV either way. Silica's is 9.9 eV against a measured 8.9 (Afanas'ev and Stesmans, 2000), and MgO's barriers on GaN are 2.3 eV for holes and 0.1 for electrons, against a measured 1.2 and 2.8 (Supardan and colleagues, 2019)."], "quench_ps": 13.8, "partly_crystallised": false, "strongest_bragg_peak_of_the_cations": 0.181, "barriers_ev": {"electrons": -0.909, "holes": 0.922}, "r2scan_gap_at_one_k_point_ev": 1.279, "largest_force_left_ev_angstrom": 0.091, "structure_from_learned_potential": {"lattice_angstrom": [[9.567, 5.524, 0.0], [-9.567, 5.524, 0.0], [0.0, 0.0, 46.819]], "sites_fractional": [["Ga", 0.993, 0.4945, 0.5976], ["Ga", 0.1609, 0.8265, 0.5972], ["Ga", 0.9976, 0.9919, 0.5982], ["Ga", 0.1617, 0.329, 0.6002], ["Ga", 0.3267, 0.6634, 0.6005], ["Ga", 0.3284, 0.169, 0.5981], ["Ga", 0.4976, 0.4992, 0.5996], ["Ga", 0.6626, 0.8324, 0.6003], ["Ga", 0.4969, 0.9975, 0.5981], ["Ga", 0.6638, 0.3325, 0.5997], ["Ga", 0.8276, 0.6605, 0.5994], ["Ga", 0.8317, 0.1631, 0.6004], ["N", 0.1621, 0.6606, 0.5848], ["N", 0.3291, 0.9992, 0.5855], ["N", 0.1602, 0.163, 0.5848], ["N", 0.3293, 0.4969, 0.5865], ["N", 0.4946, 0.8292, 0.5856], ["N", 0.4982, 0.3335, 0.5856], ["N", 0.6629, 0.6662, 0.586], ["N", 0.8306, 0.9974, 0.5863], ["N", 0.6666, 0.1659, 0.5863], ["N", 0.8282, 0.4966, 0.5846], ["N", 0.9939, 0.8251, 0.5848], ["N", 0.9957, 0.3278, 0.5857], ["Ga", 0.1666, 0.6657, 0.5436], ["Ga", 0.333, 0.0003, 0.5438], ["Ga", 0.1658, 0.1665, 0.5437], ["Ga", 0.3327, 0.4996, 0.5445], ["Ga", 0.4992, 0.8323, 0.5441], ["Ga", 0.5003, 0.3339, 0.5439], ["Ga", 0.6662, 0.6668, 0.5443], ["Ga", 0.8327, 0.9997, 0.5443], ["Ga", 0.6674, 0.1672, 0.5442], ["Ga", 0.8326, 0.4998, 0.5436], ["Ga", 0.9988, 0.832, 0.5435], ["Ga", 0.9996, 0.332, 0.544], ["N", 0.0, 0.5, 0.5301], ["N", 0.1667, 0.8333, 0.5301], ["N", 0.0, 0.0, 0.5301], ["N", 0.1667, 0.3333, 0.5301], ["N", 0.3333, 0.6667, 0.5301], ["N", 0.3333, 0.1667, 0.5301], ["N", 0.5, 0.5, 0.5301], ["N", 0.6667, 0.8333, 0.5301], ["N", 0.5, 0.0, 0.5301], ["N", 0.6667, 0.3333, 0.5301], ["N", 0.8333, 0.6667, 0.5301], ["N", 0.8333, 0.1667, 0.5301], ["Ga", 0.0, 0.5, 0.4883], ["Ga", 0.1667, 0.8333, 0.4883], ["Ga", 0.0, 0.0, 0.4883], ["Ga", 0.1667, 0.3333, 0.4883], ["Ga", 0.3333, 0.6667, 0.4883], ["Ga", 0.3333, 0.1667, 0.4883], ["Ga", 0.5, 0.5, 0.4883], ["Ga", 0.6667, 0.8333, 0.4883], ["Ga", 0.5, 0.0, 0.4883], ["Ga", 0.6667, 0.3333, 0.4883], ["Ga", 0.8333, 0.6667, 0.4883], ["Ga", 0.8333, 0.1667, 0.4883], ["N", 0.1667, 0.6667, 0.4747], ["N", 0.3333, 1.0, 0.4747], ["N", 0.1667, 0.1667, 0.4747], ["N", 0.3333, 0.5, 0.4747], ["N", 0.5, 0.8333, 0.4747], ["N", 0.5, 0.3333, 0.4747], ["N", 0.6667, 0.6667, 0.4747], ["N", 0.8333, 1.0, 0.4747], ["N", 0.6667, 0.1667, 0.4747], ["N", 0.8333, 0.5, 0.4747], ["N", 0.0, 0.8333, 0.4747], ["N", 1.0, 0.3333, 0.4747], ["Ga", 0.1667, 0.6667, 0.4329], ["Ga", 0.3333, 1.0, 0.4329], ["Ga", 0.1667, 0.1667, 0.4329], ["Ga", 0.3333, 0.5, 0.4329], ["Ga", 0.5, 0.8333, 0.4329], ["Ga", 0.5, 0.3333, 0.4329], ["Ga", 0.6667, 0.6667, 0.4329], ["Ga", 0.8333, 1.0, 0.4329], ["Ga", 0.6667, 0.1667, 0.4329], ["Ga", 0.8333, 0.5, 0.4329], ["Ga", 0.0, 0.8333, 0.4329], ["Ga", 1.0, 0.3333, 0.4329], ["N", 0.0, 0.5, 0.4192], ["N", 0.1667, 0.8333, 0.4192], ["N", 0.0, 0.0, 0.4192], ["N", 0.1667, 0.3333, 0.4192], ["N", 0.3333, 0.6667, 0.4192], ["N", 0.3333, 0.1667, 0.4192], ["N", 0.5, 0.5, 0.4192], ["N", 0.6667, 0.8333, 0.4192], ["N", 0.5, 0.0, 0.4192], ["N", 0.6667, 0.3333, 0.4192], ["N", 0.8333, 0.6667, 0.4192], ["N", 0.8333, 0.1667, 0.4192], ["Ga", 0.0, 0.5, 0.3774], ["Ga", 0.1667, 0.8333, 0.3774], ["Ga", 0.0, 0.0, 0.3774], ["Ga", 0.1667, 0.3333, 0.3774], ["Ga", 0.3333, 0.6667, 0.3774], ["Ga", 0.3333, 0.1667, 0.3774], ["Ga", 0.5, 0.5, 0.3774], ["Ga", 0.6667, 0.8333, 0.3774], ["Ga", 0.5, 0.0, 0.3774], ["Ga", 0.6667, 0.3333, 0.3774], ["Ga", 0.8333, 0.6667, 0.3774], ["Ga", 0.8333, 0.1667, 0.3774], ["N", 0.1667, 0.6667, 0.3637], ["N", 0.3333, 1.0, 0.3637], ["N", 0.1667, 0.1667, 0.3637], ["N", 0.3333, 0.5, 0.3637], ["N", 0.5, 0.8333, 0.3637], ["N", 0.5, 0.3333, 0.3637], ["N", 0.6667, 0.6667, 0.3637], ["N", 0.8333, 1.0, 0.3637], ["N", 0.6667, 0.1667, 0.3637], ["N", 0.8333, 0.5, 0.3637], ["N", 0.0, 0.8333, 0.3637], ["N", 1.0, 0.3333, 0.3637], ["H", 0.3333, 1.0, 0.3419], ["H", 0.1667, 0.1667, 0.3419], ["H", 0.3333, 0.5, 0.3419], ["H", 0.5, 0.8333, 0.3419], ["H", 0.6667, 0.6667, 0.3419], ["H", 0.6667, 0.1667, 0.3419], ["H", 0.8333, 0.5, 0.3419], ["H", 0.0, 0.8333, 0.3419], ["H", 1.0, 0.3333, 0.3419], ["Ga", 0.9999, 0.4984, 0.9971], ["Ga", 0.1675, 0.8364, 0.001], ["Ga", 1.0, 0.9983, 0.9997], ["Ga", 0.1658, 0.3317, 0.9997], ["Ga", 0.3327, 0.6672, 0.9993], ["Ga", 0.3301, 0.1661, 0.0004], ["Ga", 0.5039, 0.5018, 0.0002], ["Ga", 0.6691, 0.8318, 0.9999], ["Ga", 0.4981, 0.9964, 0.0014], ["Ga", 0.6667, 0.3293, 0.9991], ["Ga", 0.8361, 0.6674, 0.9975], ["Ga", 0.8342, 0.1624, 0.0014], ["N", 0.1654, 0.6659, 0.013], ["N", 0.3333, 0.0018, 0.0149], ["N", 0.1646, 0.1654, 0.0141], ["N", 0.3341, 0.5009, 0.0129], ["N", 0.5011, 0.8299, 0.0135], ["N", 0.5009, 0.3326, 0.013], ["N", 0.6709, 0.6667, 0.0138], ["N", 0.8343, 0.997, 0.0145], ["N", 0.6665, 0.1634, 0.0141], ["N", 0.8326, 0.4989, 0.0122], ["N", 0.9992, 0.8321, 0.0135], ["N", 0.0002, 0.3329, 0.0135], ["Ga", 0.1661, 0.6659, 0.0548], ["Ga", 0.3331, 0.0004, 0.0558], ["Ga", 0.1662, 0.1664, 0.0554], ["Ga", 0.3335, 0.5003, 0.0549], ["Ga", 0.5003, 0.8325, 0.0552], ["Ga", 0.5004, 0.3333, 0.055], ["Ga", 0.6681, 0.667, 0.0551], ["Ga", 0.8336, 0.9995, 0.0556], ["Ga", 0.6667, 0.1665, 0.0554], ["Ga", 0.8337, 0.5003, 0.0542], ["Ga", 0.9993, 0.8329, 0.0551], ["Ga", 0.0004, 0.3339, 0.055], ["N", 0.0, 0.5, 0.0691], ["N", 0.1667, 0.8333, 0.0691], ["N", 0.0, 0.0, 0.0691], ["N", 0.1667, 0.3333, 0.0691], ["N", 0.3333, 0.6667, 0.0691], ["N", 0.3333, 0.1667, 0.0691], ["N", 0.5, 0.5, 0.0691], ["N", 0.6667, 0.8333, 0.0691], ["N", 0.5, 0.0, 0.0691], ["N", 0.6667, 0.3333, 0.0691], ["N", 0.8333, 0.6667, 0.0691], ["N", 0.8333, 0.1667, 0.0691], ["Ga", 0.0, 0.5, 0.1109], ["Ga", 0.1667, 0.8333, 0.1109], ["Ga", 0.0, 0.0, 0.1109], ["Ga", 0.1667, 0.3333, 0.1109], ["Ga", 0.3333, 0.6667, 0.1109], ["Ga", 0.3333, 0.1667, 0.1109], ["Ga", 0.5, 0.5, 0.1109], ["Ga", 0.6667, 0.8333, 0.1109], ["Ga", 0.5, 0.0, 0.1109], ["Ga", 0.6667, 0.3333, 0.1109], ["Ga", 0.8333, 0.6667, 0.1109], ["Ga", 0.8333, 0.1667, 0.1109], ["N", 0.1667, 0.6667, 0.1246], ["N", 0.3333, 1.0, 0.1246], ["N", 0.1667, 0.1667, 0.1246], ["N", 0.3333, 0.5, 0.1246], ["N", 0.5, 0.8333, 0.1246], ["N", 0.5, 0.3333, 0.1246], ["N", 0.6667, 0.6667, 0.1246], ["N", 0.8333, 1.0, 0.1246], ["N", 0.6667, 0.1667, 0.1246], ["N", 0.8333, 0.5, 0.1246], ["N", 0.0, 0.8333, 0.1246], ["N", 1.0, 0.3333, 0.1246], ["Ga", 0.1667, 0.6667, 0.1664], ["Ga", 0.3333, 1.0, 0.1664], ["Ga", 0.1667, 0.1667, 0.1664], ["Ga", 0.3333, 0.5, 0.1664], ["Ga", 0.5, 0.8333, 0.1664], ["Ga", 0.5, 0.3333, 0.1664], ["Ga", 0.6667, 0.6667, 0.1664], ["Ga", 0.8333, 1.0, 0.1664], ["Ga", 0.6667, 0.1667, 0.1664], ["Ga", 0.8333, 0.5, 0.1664], ["Ga", 0.0, 0.8333, 0.1664], ["Ga", 1.0, 0.3333, 0.1664], ["N", 0.0, 0.5, 0.1801], ["N", 0.1667, 0.8333, 0.1801], ["N", 0.0, 0.0, 0.1801], ["N", 0.1667, 0.3333, 0.1801], ["N", 0.3333, 0.6667, 0.1801], ["N", 0.3333, 0.1667, 0.1801], ["N", 0.5, 0.5, 0.1801], ["N", 0.6667, 0.8333, 0.1801], ["N", 0.5, 0.0, 0.1801], ["N", 0.6667, 0.3333, 0.1801], ["N", 0.8333, 0.6667, 0.1801], ["N", 0.8333, 0.1667, 0.1801], ["Ga", 0.0, 0.5, 0.2219], ["Ga", 0.1667, 0.8333, 0.2219], ["Ga", 0.0, 0.0, 0.2219], ["Ga", 0.1667, 0.3333, 0.2219], ["Ga", 0.3333, 0.6667, 0.2219], ["Ga", 0.3333, 0.1667, 0.2219], ["Ga", 0.5, 0.5, 0.2219], ["Ga", 0.6667, 0.8333, 0.2219], ["Ga", 0.5, 0.0, 0.2219], ["Ga", 0.6667, 0.3333, 0.2219], ["Ga", 0.8333, 0.6667, 0.2219], ["Ga", 0.8333, 0.1667, 0.2219], ["N", 0.1667, 0.6667, 0.2356], ["N", 0.3333, 1.0, 0.2356], ["N", 0.1667, 0.1667, 0.2356], ["N", 0.3333, 0.5, 0.2356], ["N", 0.5, 0.8333, 0.2356], ["N", 0.5, 0.3333, 0.2356], ["N", 0.6667, 0.6667, 0.2356], ["N", 0.8333, 1.0, 0.2356], ["N", 0.6667, 0.1667, 0.2356], ["N", 0.8333, 0.5, 0.2356], ["N", 0.0, 0.8333, 0.2356], ["N", 1.0, 0.3333, 0.2356], ["H", 0.3333, 1.0, 0.2573], ["H", 0.1667, 0.1667, 0.2573], ["H", 0.3333, 0.5, 0.2573], ["H", 0.5, 0.8333, 0.2573], ["H", 0.6667, 0.6667, 0.2573], ["H", 0.6667, 0.1667, 0.2573], ["H", 0.8333, 0.5, 0.2573], ["H", 0.0, 0.8333, 0.2573], ["H", 1.0, 0.3333, 0.2573], ["In", 0.9406, 0.7423, 0.7788], ["O", 0.8676, 0.0755, 0.8017], ["In", 0.5407, 0.1257, 0.8171], ["O", 0.7697, 0.578, 0.7541], ["O", 0.6756, 0.3542, 0.6389], ["O", 0.6845, 0.1684, 0.6889], ["In", 0.8377, 0.3369, 0.6647], ["In", 0.7944, 0.7703, 0.869], ["O", 0.8994, 0.9555, 0.692], ["O", 0.4577, 0.9691, 0.9632], ["O", 0.8323, 0.1414, 0.9621], ["O", 0.4713, 0.5334, 0.7894], ["O", 0.3697, 0.0301, 0.7901], ["O", 0.0031, 0.0084, 0.9598], ["O", 0.8191, 0.8287, 0.9146], ["In", 0.4924, 0.6653, 0.6629], ["O", 0.6823, 0.5223, 0.9118], ["O", 0.9866, 0.2122, 0.7403], ["In", 0.9297, 0.5388, 0.7235], ["O", 0.3911, 0.9432, 0.9116], ["O", 0.5697, 0.2234, 0.9018], ["In", 0.3221, 0.3335, 0.6657], ["O", 0.0658, 0.2498, 0.8542], ["O", 0.4925, 0.0059, 0.6373], ["O", 0.2385, 0.5113, 0.7501], ["O", 0.0243, 0.3953, 0.8036], ["O", 0.5716, 0.745, 0.7497], ["In", 0.9118, 0.8006, 0.6676], ["Ti", 0.5286, 0.7187, 0.789], ["In", 0.0428, 0.0946, 0.8247], ["O", 0.9099, 0.3447, 0.8978], ["In", 0.2826, 0.0617, 0.873], ["O", 0.5761, 0.9546, 0.8021], ["O", 0.3193, 0.1738, 0.6373], ["Ti", 0.1637, 0.1673, 0.9364], ["In", 0.8882, 0.2444, 0.7749], ["O", 0.5276, 0.658, 0.9142], ["O", 0.9828, 0.4848, 0.6365], ["In", 0.63, 0.9881, 0.6653], ["O", 0.7081, 0.3975, 0.8553], ["O", 0.9751, 0.7623, 0.8796], ["O", 0.0263, 0.5763, 0.8513], ["In", 0.2337, 0.457, 0.7963], ["Ti", 0.7074, 0.9622, 0.8259], ["O", 0.3421, 0.4982, 0.8407], ["O", 0.7833, 0.4702, 0.6893], ["O", 0.18, 0.0303, 0.9118], ["O", 0.9972, 0.9688, 0.6372], ["O", 0.6521, 0.8392, 0.6396], ["O", 0.0344, 0.4675, 0.6932], ["O", 0.8208, 0.3509, 0.7456], ["In", 0.8746, 0.3711, 0.8367], ["O", 0.7384, 0.2737, 0.8004], ["O", 0.3148, 0.6565, 0.64], ["O", 0.4994, 0.5005, 0.64], ["O", 0.504, 0.3501, 0.6835], ["In", 0.3891, 0.6868, 0.7259], ["O", 0.6985, 0.8425, 0.9607], ["In", 0.2918, 0.8224, 0.7839], ["O", 0.5143, 0.3062, 0.8026], ["In", 0.1415, 0.381, 0.7162], ["In", 0.0125, 0.8191, 0.9269], ["O", 0.7434, 0.1455, 0.8505], ["O", 0.6692, 0.7838, 0.8144], ["Ti", 0.8253, 0.9927, 0.9388], ["O", 0.2047, 0.2429, 0.7967], ["O", 0.3511, 0.6855, 0.7982], ["In", 0.7163, 0.7083, 0.7298], ["O", 0.1791, 0.0331, 0.7449], ["Ti", 0.5997, 0.3869, 0.8835], ["O", 0.6572, 0.2929, 0.9601], ["O", 0.3237, 0.6741, 0.9586], ["O", 0.5755, 0.8654, 0.8606], ["O", 0.0532, 0.7456, 0.6895], ["O", 0.3411, 0.5175, 0.6928], ["O", 0.3496, 0.0267, 0.6951], ["O", 0.317, 0.1642, 0.961], ["O", 0.6897, 0.6571, 0.6869], ["O", 0.2583, 0.5372, 0.8952], ["O", 0.8835, 0.86, 0.7527], ["In", 0.8935, 0.1467, 0.8811], ["O", 0.5076, 0.8165, 0.6912], ["In", 0.3159, 0.0014, 0.653], ["Ti", 0.6633, 0.4851, 0.6642], ["O", 0.8617, 0.9697, 0.8538], ["In", 0.9959, 0.1254, 0.661], ["In", 0.8356, 0.3115, 0.9399], ["O", 0.4963, 0.263, 0.7449], ["In", 0.5019, 0.4512, 0.8276], ["O", 0.1723, 0.8496, 0.9616], ["In", 0.3268, 0.1777, 0.7744], ["In", 0.0099, 0.0458, 0.7303], ["In", 0.199, 0.879, 0.7227], ["In", 0.0721, 0.5472, 0.8932], ["O", 0.8397, 0.6843, 0.9578], ["O", 0.8327, 0.1554, 0.6421], ["O", 0.1377, 0.7195, 0.9169], ["O", 0.1085, 0.7645, 0.8049], ["In", 0.5354, 0.2051, 0.707], ["O", 0.2995, 0.3185, 0.9147], ["O", 0.9935, 0.4826, 0.9587], ["Ti", 0.2969, 0.8159, 0.9412], ["O", 0.1283, 0.972, 0.8411], ["O", 0.4314, 0.0333, 0.8536], ["O", 0.3465, 0.8373, 0.7409], ["Ti", 0.0276, 0.752, 0.8416], ["In", 0.4684, 0.1391, 0.9405], ["In", 0.6722, 0.3744, 0.7701], ["O", 0.1517, 0.3086, 0.6393], ["O", 0.0032, 0.1358, 0.9167], ["In", 0.3425, 0.5092, 0.9376], ["O", 0.7285, 0.0393, 0.9114], ["O", 0.0613, 0.7067, 0.7484], ["In", 0.5675, 0.0271, 0.884], ["O", 0.6053, 0.5842, 0.8622], ["O", 0.5236, 0.5336, 0.9614], ["O", 0.1608, 0.8167, 0.6366], ["O", 0.1865, 0.3292, 0.9608], ["O", 0.8691, 0.7096, 0.8236], ["In", 0.1359, 0.6388, 0.6612], ["Ti", 0.673, 0.6515, 0.9353], ["In", 0.2503, 0.3544, 0.8746], ["O", 0.1473, 0.2157, 0.6941], ["O", 0.4077, 0.2933, 0.8641], ["O", 0.8051, 0.641, 0.6385], ["In", 0.46, 0.6629, 0.8723]]}, "structure_after_r2scan": {"lattice_angstrom": [[9.567, 5.524, 0.0], [-9.567, 5.524, 0.0], [0.0, 0.0, 46.819]], "sites_fractional": [["Ga", 0.9957, 0.497, 0.5977], ["Ga", 0.1636, 0.8291, 0.5975], ["Ga", 0.9999, 0.9943, 0.5984], ["Ga", 0.1648, 0.3319, 0.5999], ["Ga", 0.3294, 0.666, 0.6005], ["Ga", 0.3306, 0.1716, 0.5983], ["Ga", 0.5002, 0.5019, 0.5997], ["Ga", 0.6656, 0.8348, 0.6001], ["Ga", 0.5003, 0.9999, 0.5984], ["Ga", 0.666, 0.335, 0.5999], ["Ga", 0.8299, 0.6628, 0.5994], ["Ga", 0.8345, 0.1657, 0.6003], ["N", 0.1646, 0.6632, 0.585], ["N", 0.332, 0.0017, 0.5859], ["N", 0.1625, 0.1652, 0.5849], ["N", 0.3321, 0.4997, 0.5866], ["N", 0.4973, 0.8315, 0.5858], ["N", 0.5005, 0.3359, 0.5858], ["N", 0.6655, 0.6684, 0.586], ["N", 0.8333, 0.9998, 0.5862], ["N", 0.6692, 0.1686, 0.5865], ["N", 0.8305, 0.4988, 0.5848], ["N", 0.9965, 0.8276, 0.585], ["N", 0.9983, 0.3305, 0.5858], ["Ga", 0.1669, 0.666, 0.5436], ["Ga", 0.3333, 0.0006, 0.5439], ["Ga", 0.166, 0.1667, 0.5436], ["Ga", 0.3332, 0.5001, 0.5445], ["Ga", 0.4995, 0.8325, 0.5441], ["Ga", 0.5006, 0.3342, 0.544], ["Ga", 0.6665, 0.6671, 0.5442], ["Ga", 0.8331, 0.0001, 0.5442], ["Ga", 0.6677, 0.1676, 0.5442], ["Ga", 0.8328, 0.5001, 0.5436], ["Ga", 0.9991, 0.8322, 0.5435], ["Ga", 0.9998, 0.3325, 0.544], ["N", 0.0, 0.5, 0.5301], ["N", 0.1667, 0.8333, 0.5301], ["N", 0.0, 0.0, 0.5301], ["N", 0.1667, 0.3333, 0.5301], ["N", 0.3333, 0.6667, 0.5301], ["N", 0.3333, 0.1667, 0.5301], ["N", 0.5, 0.5, 0.5301], ["N", 0.6667, 0.8333, 0.5301], ["N", 0.5, 0.0, 0.5301], ["N", 0.6667, 0.3333, 0.5301], ["N", 0.8333, 0.6667, 0.5301], ["N", 0.8333, 0.1667, 0.5301], ["Ga", 0.0, 0.5, 0.4883], ["Ga", 0.1667, 0.8333, 0.4883], ["Ga", 0.0, 0.0, 0.4883], ["Ga", 0.1667, 0.3333, 0.4883], ["Ga", 0.3333, 0.6667, 0.4883], ["Ga", 0.3333, 0.1667, 0.4883], ["Ga", 0.5, 0.5, 0.4883], ["Ga", 0.6667, 0.8333, 0.4883], ["Ga", 0.5, 0.0, 0.4883], ["Ga", 0.6667, 0.3333, 0.4883], ["Ga", 0.8333, 0.6667, 0.4883], ["Ga", 0.8333, 0.1667, 0.4883], ["N", 0.1667, 0.6667, 0.4747], ["N", 0.3333, 1.0, 0.4747], ["N", 0.1667, 0.1667, 0.4747], ["N", 0.3333, 0.5, 0.4747], ["N", 0.5, 0.8333, 0.4747], ["N", 0.5, 0.3333, 0.4747], ["N", 0.6667, 0.6667, 0.4747], ["N", 0.8333, 1.0, 0.4747], ["N", 0.6667, 0.1667, 0.4747], ["N", 0.8333, 0.5, 0.4747], ["N", 0.0, 0.8333, 0.4747], ["N", 1.0, 0.3333, 0.4747], ["Ga", 0.1667, 0.6667, 0.4329], ["Ga", 0.3333, 1.0, 0.4329], ["Ga", 0.1667, 0.1667, 0.4329], ["Ga", 0.3333, 0.5, 0.4329], ["Ga", 0.5, 0.8333, 0.4329], ["Ga", 0.5, 0.3333, 0.4329], ["Ga", 0.6667, 0.6667, 0.4329], ["Ga", 0.8333, 1.0, 0.4329], ["Ga", 0.6667, 0.1667, 0.4329], ["Ga", 0.8333, 0.5, 0.4329], ["Ga", 0.0, 0.8333, 0.4329], ["Ga", 1.0, 0.3333, 0.4329], ["N", 0.0, 0.5, 0.4192], ["N", 0.1667, 0.8333, 0.4192], ["N", 0.0, 0.0, 0.4192], ["N", 0.1667, 0.3333, 0.4192], ["N", 0.3333, 0.6667, 0.4192], ["N", 0.3333, 0.1667, 0.4192], ["N", 0.5, 0.5, 0.4192], ["N", 0.6667, 0.8333, 0.4192], ["N", 0.5, 0.0, 0.4192], ["N", 0.6667, 0.3333, 0.4192], ["N", 0.8333, 0.6667, 0.4192], ["N", 0.8333, 0.1667, 0.4192], ["Ga", 0.0, 0.5, 0.3774], ["Ga", 0.1667, 0.8333, 0.3774], ["Ga", 0.0, 0.0, 0.3774], ["Ga", 0.1667, 0.3333, 0.3774], ["Ga", 0.3333, 0.6667, 0.3774], ["Ga", 0.3333, 0.1667, 0.3774], ["Ga", 0.5, 0.5, 0.3774], ["Ga", 0.6667, 0.8333, 0.3774], ["Ga", 0.5, 0.0, 0.3774], ["Ga", 0.6667, 0.3333, 0.3774], ["Ga", 0.8333, 0.6667, 0.3774], ["Ga", 0.8333, 0.1667, 0.3774], ["N", 0.1667, 0.6667, 0.3637], ["N", 0.3333, 1.0, 0.3637], ["N", 0.1667, 0.1667, 0.3637], ["N", 0.3333, 0.5, 0.3637], ["N", 0.5, 0.8333, 0.3637], ["N", 0.5, 0.3333, 0.3637], ["N", 0.6667, 0.6667, 0.3637], ["N", 0.8333, 1.0, 0.3637], ["N", 0.6667, 0.1667, 0.3637], ["N", 0.8333, 0.5, 0.3637], ["N", 0.0, 0.8333, 0.3637], ["N", 1.0, 0.3333, 0.3637], ["H", 0.3333, 1.0, 0.3419], ["H", 0.1667, 0.1667, 0.3419], ["H", 0.3333, 0.5, 0.3419], ["H", 0.5, 0.8333, 0.3419], ["H", 0.6667, 0.6667, 0.3419], ["H", 0.6667, 0.1667, 0.3419], ["H", 0.8333, 0.5, 0.3419], ["H", 0.0, 0.8333, 0.3419], ["H", 1.0, 0.3333, 0.3419], ["Ga", 0.0008, 0.4995, 0.9967], ["Ga", 0.1691, 0.8381, 0.0012], ["Ga", 0.0022, 0.001, 0.0], ["Ga", 0.1679, 0.3343, 0.9999], ["Ga", 0.3341, 0.6698, 0.9996], ["Ga", 0.3323, 0.1682, 0.0009], ["Ga", 0.5062, 0.5047, 0.0004], ["Ga", 0.6714, 0.8346, 0.0001], ["Ga", 0.4999, 0.9991, 0.0015], ["Ga", 0.6688, 0.3316, 0.9993], ["Ga", 0.8379, 0.6698, 0.9978], ["Ga", 0.8359, 0.1648, 0.0018], ["N", 0.1663, 0.6672, 0.0128], ["N", 0.335, 0.0035, 0.015], ["N", 0.1666, 0.1679, 0.0142], ["N", 0.3364, 0.5037, 0.0129], ["N", 0.5029, 0.8325, 0.0134], ["N", 0.503, 0.3353, 0.013], ["N", 0.673, 0.6696, 0.0138], ["N", 0.8364, 0.9993, 0.0146], ["N", 0.6681, 0.1653, 0.0141], ["N", 0.8347, 0.5013, 0.0121], ["N", 0.0013, 0.8346, 0.0135], ["N", 0.0022, 0.3353, 0.0134], ["Ga", 0.166, 0.6659, 0.0548], ["Ga", 0.3333, 0.0005, 0.056], ["Ga", 0.1663, 0.1667, 0.0555], ["Ga", 0.3337, 0.5006, 0.055], ["Ga", 0.5005, 0.8329, 0.0553], ["Ga", 0.5008, 0.3337, 0.0551], ["Ga", 0.6683, 0.6673, 0.0552], ["Ga", 0.8339, 0.9997, 0.0557], ["Ga", 0.6668, 0.1667, 0.0556], ["Ga", 0.834, 0.5007, 0.0543], ["Ga", 0.9995, 0.8332, 0.0552], ["Ga", 0.0007, 0.3344, 0.055], ["N", 0.0, 0.5, 0.0691], ["N", 0.1667, 0.8333, 0.0691], ["N", 0.0, 0.0, 0.0691], ["N", 0.1667, 0.3333, 0.0691], ["N", 0.3333, 0.6667, 0.0691], ["N", 0.3333, 0.1667, 0.0691], ["N", 0.5, 0.5, 0.0691], ["N", 0.6667, 0.8333, 0.0691], ["N", 0.5, 0.0, 0.0691], ["N", 0.6667, 0.3333, 0.0691], ["N", 0.8333, 0.6667, 0.0691], ["N", 0.8333, 0.1667, 0.0691], ["Ga", 0.0, 0.5, 0.1109], ["Ga", 0.1667, 0.8333, 0.1109], ["Ga", 0.0, 0.0, 0.1109], ["Ga", 0.1667, 0.3333, 0.1109], ["Ga", 0.3333, 0.6667, 0.1109], ["Ga", 0.3333, 0.1667, 0.1109], ["Ga", 0.5, 0.5, 0.1109], ["Ga", 0.6667, 0.8333, 0.1109], ["Ga", 0.5, 0.0, 0.1109], ["Ga", 0.6667, 0.3333, 0.1109], ["Ga", 0.8333, 0.6667, 0.1109], ["Ga", 0.8333, 0.1667, 0.1109], ["N", 0.1667, 0.6667, 0.1246], ["N", 0.3333, 1.0, 0.1246], ["N", 0.1667, 0.1667, 0.1246], ["N", 0.3333, 0.5, 0.1246], ["N", 0.5, 0.8333, 0.1246], ["N", 0.5, 0.3333, 0.1246], ["N", 0.6667, 0.6667, 0.1246], ["N", 0.8333, 1.0, 0.1246], ["N", 0.6667, 0.1667, 0.1246], ["N", 0.8333, 0.5, 0.1246], ["N", 0.0, 0.8333, 0.1246], ["N", 1.0, 0.3333, 0.1246], ["Ga", 0.1667, 0.6667, 0.1664], ["Ga", 0.3333, 1.0, 0.1664], ["Ga", 0.1667, 0.1667, 0.1664], ["Ga", 0.3333, 0.5, 0.1664], ["Ga", 0.5, 0.8333, 0.1664], ["Ga", 0.5, 0.3333, 0.1664], ["Ga", 0.6667, 0.6667, 0.1664], ["Ga", 0.8333, 1.0, 0.1664], ["Ga", 0.6667, 0.1667, 0.1664], ["Ga", 0.8333, 0.5, 0.1664], ["Ga", 0.0, 0.8333, 0.1664], ["Ga", 1.0, 0.3333, 0.1664], ["N", 0.0, 0.5, 0.1801], ["N", 0.1667, 0.8333, 0.1801], ["N", 0.0, 0.0, 0.1801], ["N", 0.1667, 0.3333, 0.1801], ["N", 0.3333, 0.6667, 0.1801], ["N", 0.3333, 0.1667, 0.1801], ["N", 0.5, 0.5, 0.1801], ["N", 0.6667, 0.8333, 0.1801], ["N", 0.5, 0.0, 0.1801], ["N", 0.6667, 0.3333, 0.1801], ["N", 0.8333, 0.6667, 0.1801], ["N", 0.8333, 0.1667, 0.1801], ["Ga", 0.0, 0.5, 0.2219], ["Ga", 0.1667, 0.8333, 0.2219], ["Ga", 0.0, 0.0, 0.2219], ["Ga", 0.1667, 0.3333, 0.2219], ["Ga", 0.3333, 0.6667, 0.2219], ["Ga", 0.3333, 0.1667, 0.2219], ["Ga", 0.5, 0.5, 0.2219], ["Ga", 0.6667, 0.8333, 0.2219], ["Ga", 0.5, 0.0, 0.2219], ["Ga", 0.6667, 0.3333, 0.2219], ["Ga", 0.8333, 0.6667, 0.2219], ["Ga", 0.8333, 0.1667, 0.2219], ["N", 0.1667, 0.6667, 0.2356], ["N", 0.3333, 1.0, 0.2356], ["N", 0.1667, 0.1667, 0.2356], ["N", 0.3333, 0.5, 0.2356], ["N", 0.5, 0.8333, 0.2356], ["N", 0.5, 0.3333, 0.2356], ["N", 0.6667, 0.6667, 0.2356], ["N", 0.8333, 1.0, 0.2356], ["N", 0.6667, 0.1667, 0.2356], ["N", 0.8333, 0.5, 0.2356], ["N", 0.0, 0.8333, 0.2356], ["N", 1.0, 0.3333, 0.2356], ["H", 0.3333, 1.0, 0.2573], ["H", 0.1667, 0.1667, 0.2573], ["H", 0.3333, 0.5, 0.2573], ["H", 0.5, 0.8333, 0.2573], ["H", 0.6667, 0.6667, 0.2573], ["H", 0.6667, 0.1667, 0.2573], ["H", 0.8333, 0.5, 0.2573], ["H", 0.0, 0.8333, 0.2573], ["H", 1.0, 0.3333, 0.2573], ["In", 0.9394, 0.7506, 0.7805], ["O", 0.8835, 0.0859, 0.8023], ["In", 0.5458, 0.1239, 0.8154], ["O", 0.7728, 0.5868, 0.7554], ["O", 0.6801, 0.3591, 0.6392], ["O", 0.6925, 0.1758, 0.6891], ["In", 0.8436, 0.3443, 0.6648], ["In", 0.8006, 0.7753, 0.8695], ["O", 0.9039, 0.968, 0.692], ["O", 0.4603, 0.9756, 0.9631], ["O", 0.836, 0.1453, 0.9625], ["O", 0.4791, 0.5509, 0.7907], ["O", 0.3739, 0.0305, 0.7887], ["O", 0.0079, 0.0132, 0.9601], ["O", 0.8251, 0.837, 0.9148], ["In", 0.4974, 0.6725, 0.6628], ["O", 0.6903, 0.5324, 0.9119], ["O", 0.9964, 0.2238, 0.7411], ["In", 0.9387, 0.5535, 0.7235], ["O", 0.398, 0.958, 0.9108], ["O", 0.5855, 0.2362, 0.9022], ["In", 0.3281, 0.3406, 0.6658], ["O", 0.0793, 0.2522, 0.8549], ["O", 0.5011, 0.0107, 0.6376], ["O", 0.2475, 0.5215, 0.7507], ["O", 0.0364, 0.4051, 0.8055], ["O", 0.579, 0.757, 0.7503], ["In", 0.9111, 0.8084, 0.6679], ["Ti", 0.5392, 0.7409, 0.7899], ["In", 0.0581, 0.1012, 0.8252], ["O", 0.9187, 0.3507, 0.8971], ["In", 0.2961, 0.0683, 0.8743], ["O", 0.5905, 0.9576, 0.8013], ["O", 0.325, 0.1796, 0.6377], ["Ti", 0.1707, 0.1747, 0.9371], ["In", 0.9029, 0.2575, 0.7762], ["O", 0.5348, 0.6681, 0.9145], ["O", 0.9884, 0.4911, 0.6368], ["In", 0.6418, 0.9958, 0.6655], ["O", 0.721, 0.4107, 0.8554], ["O", 0.9805, 0.7674, 0.8808], ["O", 0.0361, 0.5856, 0.8525], ["In", 0.247, 0.4701, 0.7974], ["Ti", 0.7242, 0.9727, 0.8264], ["O", 0.3496, 0.5051, 0.8414], ["O", 0.7876, 0.475, 0.6899], ["O", 0.1867, 0.0391, 0.9121], ["O", 0.0025, 0.9749, 0.6375], ["O", 0.6593, 0.844, 0.6395], ["O", 0.0444, 0.4812, 0.6938], ["O", 0.8394, 0.3695, 0.747], ["In", 0.8827, 0.3788, 0.8381], ["O", 0.7466, 0.2778, 0.8007], ["O", 0.3202, 0.6634, 0.6402], ["O", 0.5048, 0.5065, 0.6402], ["O", 0.5098, 0.359, 0.684], ["In", 0.3982, 0.6956, 0.726], ["O", 0.7033, 0.8483, 0.9609], ["In", 0.2819, 0.8186, 0.7824], ["O", 0.5217, 0.3124, 0.8025], ["In", 0.1498, 0.392, 0.7168], ["In", 0.0194, 0.8276, 0.9275], ["O", 0.7562, 0.1521, 0.8506], ["O", 0.6817, 0.7937, 0.8146], ["Ti", 0.8325, 0.9995, 0.9394], ["O", 0.2173, 0.2516, 0.7972], ["O", 0.3574, 0.699, 0.7993], ["In", 0.7209, 0.716, 0.7306], ["O", 0.1884, 0.0482, 0.744], ["Ti", 0.6108, 0.3981, 0.8835], ["O", 0.6601, 0.2952, 0.9603], ["O", 0.3275, 0.6813, 0.9587], ["O", 0.5864, 0.8749, 0.8607], ["O", 0.0537, 0.7534, 0.6901], ["O", 0.35, 0.5259, 0.6934], ["O", 0.357, 0.034, 0.695], ["O", 0.3209, 0.1691, 0.9615], ["O", 0.6984, 0.6654, 0.6875], ["O", 0.2666, 0.5443, 0.8957], ["O", 0.89, 0.8701, 0.7529], ["In", 0.9051, 0.153, 0.8813], ["O", 0.5203, 0.8252, 0.6915], ["In", 0.3248, 0.0077, 0.6529], ["Ti", 0.6697, 0.4917, 0.6644], ["O", 0.8726, 0.9756, 0.8539], ["In", 0.0045, 0.1348, 0.6608], ["In", 0.8348, 0.3101, 0.9388], ["O", 0.5086, 0.27, 0.7451], ["In", 0.5098, 0.4591, 0.8275], ["O", 0.1765, 0.8541, 0.9617], ["In", 0.3371, 0.1859, 0.7743], ["In", 0.0151, 0.0558, 0.7305], ["In", 0.203, 0.8898, 0.7225], ["In", 0.0801, 0.5534, 0.8945], ["O", 0.844, 0.6921, 0.9582], ["O", 0.8394, 0.1623, 0.6421], ["O", 0.1481, 0.7302, 0.9167], ["O", 0.1077, 0.7699, 0.8054], ["In", 0.5424, 0.213, 0.7067], ["O", 0.3094, 0.3264, 0.9156], ["O", 0.9922, 0.4821, 0.958], ["Ti", 0.3047, 0.8254, 0.9413], ["O", 0.1395, 0.977, 0.8426], ["O", 0.4455, 0.0456, 0.8532], ["O", 0.3467, 0.8404, 0.7398], ["Ti", 0.0348, 0.7585, 0.843], ["In", 0.4727, 0.1477, 0.9401], ["In", 0.683, 0.3819, 0.7706], ["O", 0.159, 0.3158, 0.6391], ["O", 0.0095, 0.1431, 0.9176], ["In", 0.3481, 0.517, 0.9379], ["O", 0.7383, 0.0518, 0.9116], ["O", 0.0659, 0.7215, 0.7495], ["In", 0.579, 0.0381, 0.884], ["O", 0.6113, 0.5903, 0.8624], ["O", 0.5283, 0.5406, 0.9616], ["O", 0.1675, 0.8224, 0.6371], ["O", 0.1912, 0.3352, 0.961], ["O", 0.8736, 0.7152, 0.8254], ["In", 0.1411, 0.6464, 0.6614], ["Ti", 0.6786, 0.6605, 0.9358], ["In", 0.2621, 0.3619, 0.8754], ["O", 0.1535, 0.2261, 0.6943], ["O", 0.4199, 0.3021, 0.8648], ["O", 0.8093, 0.6464, 0.6387], ["In", 0.4684, 0.6715, 0.8725]]}, "definitions": "The barrier for holes is the channel's valence edge less the insulator's, and that for electrons is the insulator's conduction edge less the channel's. By our own rule, the glass's valence edge passes over one filled level for every 20 anions, which in oxides usually puts it 0.2 to 0.7 eV under the highest, and with nitrogen can put it further. Its conduction edge passes over up to as many empty levels that are spread over fewer than ten atoms.", "run_times": ["r²SCAN and HSE06 on the channel's crystal (4 atoms): 11 s on 16 vCPUs (Intel Xeon).", "melt, quench and vibrations of the glass with PET-MAD, 6 runs (117 atoms): 2,919 to 3,316 s each on 4 vCPUs (AMD EPYC).", "r²SCAN relaxation of the glass in the DFT code, 6 runs (117 atoms): 172 to 987 s each on 16 vCPUs (AMD EPYC, Intel Xeon).", "levels of the glass in the DFT code, once with HSE06 and twice with dielectric-dependent PBE0, 6 runs (117 atoms): 412 to 1,124 s each on 16 vCPUs (AMD EPYC, Intel Xeon).", "melt and quench of the insulator on the channel with PET-MAD, 10 runs (294 atoms): 787 to 2,354 s each on 16 vCPUs (AMD EPYC, Intel Xeon).", "r²SCAN relaxation of the stack in the DFT code, 10 runs (384 atoms): 371 to 877 s each on 16 vCPUs (AMD EPYC, Intel Xeon)."]}